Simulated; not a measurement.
{"formula": "Zr2ON2", "space_group": "Pnma", "property": "effective masses", "method": {"name": "r²SCAN without spin–orbit coupling or phonons, as the bare bands' conductivity masses, averaged over each edge's carriers at 300 K", "program": "The DFT code and BoltzTraP2 26.3.1"}, "notes": ["A carrier's mass is the harmonic mean over directions.", "The distance to the next band is the least at one k-point, among the states within 0.1 eV of the edge."], "caution": "Some of these results are doubtful; see the notes after them.", "values": {"electron_mass_mₑ": 0.74, "electron_masses_by_direction_mₑ": {"along a": 0.59, "along c": 0.62, "along b": 1.3}, "electron_density_of_states_mass_mₑ": 0.86, "effective_density_of_conduction_states_at_300_K_per_cm3": 2e+19, "conduction_bottom_at": "Γ", "distance_to_the_next_conduction_band_eV": 1.08, "hole_mass_mₑ": 0.65, "hole_masses_by_direction_mₑ": {"along c": 0.37, "along a": 0.62, "along b": 3.4}, "hole_density_of_states_mass_mₑ": 0.99, "effective_density_of_valence_states_at_300_K_per_cm3": 2.5e+19, "valence_top_at": "Γ", "distance_to_the_next_valence_band_eV": 0.38}, "structure": {"cell": {"a": 8.533, "b": 3.126, "c": 8.467}, "sites": [["Zr", "4c", 0.0046, 0.25, 0.1781], ["Zr", "4c", 0.1811, 0.25, 0.5016], ["O", "4c", 0.2743, 0.25, 0.1894], ["N", "4c", 0.1234, 0.25, 0.9441], ["N", "4c", 0.4524, 0.25, 0.8671]], "relaxed_in": "r²SCAN", "starting_structure": "a calculated one from the Materials Project"}, "ground_state": {"method": "r²SCAN", "program": "dft", "energy_above_hull_meV_per_atom": 100, "magnetic_order": "none"}, "notes_on_the_results": {"notes": ["The gap of these bands, 0.23 eV, is well under HSE06's with spin–orbit coupling, 0.73, so their edges may be other states than the real ones, or have other shapes.", "The remaining notes are on the crystal's structure and ground state.", "The crystal lies 100 meV per atom above another structure of this formula, one from the Materials Project in space group P1.", "In r²SCAN, a gap as narrow as this crystal's is often half the real one, or less."], "on_the_method": {"known_error": "These bands' gap is far from HSE06's, which our tests don't cover, and a light band's mass can then be off by a factor of two or more."}}, "run_times": {"this_property": ["r²SCAN single point with band energies, 6 runs (20 atoms, 96 k-points): from 12 s (bands at 52 k-points) to 37 s (bands at 320 k-points) on 16 vCPUs, summing to 2.2 min.", "BoltzTraP2, band interpolation and Boltzmann transport (20 atoms, 3 bands, 478 irreducible k-points): 20 s on 4 vCPUs (AMD EPYC).", "Together these used 36 vCPU-minutes."]}}